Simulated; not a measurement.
{"formula": "V2ZnAl", "space_group": "P4/mmm", "property": "relaxed structure and formation energy", "method": {"name": "r²SCAN", "program": "dft", "known_error": "On magnetic metals in our tests, it missed measured formation enthalpies by 0.08 eV per atom and volumes by 2% on average. Its competing phases and elements may have used any of our builds. Put on one zero, their energies agreed within 0.13 meV per atom in nine of ten, but about one magnetic run in fifty ended in another state."}, "notes": ["A learned potential took the relaxation's first steps, and DFT finished it. No distortion of lower symmetry was looked for, except any that an order of spins or orbitals brings, so the crystal may be unstable against one.", "In our tests the cohesive energies of 22 transition metals missed by 0.4 eV per atom on average, and a compound carries its elements' errors in proportion.", "The states at the Fermi level are averaged over about 0.1 eV.", "The formation energy is relative to bcc V, hcp Zn and fcc Al.", "Our list of phases has no other structure of this formula, so none was compared.", "r²SCAN can give a metal moments that are too large, or that the real one lacks, and can choose the wrong order.", "r²SCAN's large moments on V made several metals' volumes over 5% too large in our tests."], "caution": "Some of these results are doubtful; see the notes after them.", "values": {"formation_energy_eV_per_atom": -0.267, "energy_above_hull_meV_per_atom": 0, "cohesive_energy_eV_per_atom": 3.87, "band_gap_eV": 0.0, "states_at_fermi_level_per_eV_per_atom": 0.31, "unenhanced_sommerfeld_coefficient_mJ_per_K2_per_mol_of_atoms": 0.74, "density_g_per_cm3": 5.68, "volume_Å3_per_atom": 14.2, "magnetic_order": "antiferromagnetic", "kind_of_order_is_decided_in_this_method": true, "net_moment_μB_per_formula_unit": 0.0, "dimensions_of_bonding": 3, "is_polar": false, "nearest_neighbours_Å": {"V–V": 2.64, "Zn–Al": 2.64}, "neighbours": {"V": "4 V at 2.64 Å, 4 Zn at 2.76 Å and 4 Al at 2.76 Å [cuboctahedron]", "Zn": "4 Al at 2.64 Å and 8 V at 2.76 Å [cuboctahedron]", "Al": "4 Zn at 2.64 Å and 8 V at 2.76 Å [cuboctahedron]"}, "shortest_distances_of_other_pairs_Å": {"Zn–Zn": 3.74, "Al–Al": 3.74}, "lowest_mixture_of_other_formulas": [{"formula": "VAl", "space_group": "P2_1/m", "share_of_atoms": 0.417, "formation_energy_eV_per_atom": -0.351, "structure_is_from": "OQMD"}, {"formula": "V2Zn3", "space_group": "I4/mmm", "share_of_atoms": 0.417, "formation_energy_eV_per_atom": -0.134, "structure_is_from": "Alexandria"}, {"formula": "V3Al", "space_group": "Fm-3m", "share_of_atoms": 0.167, "formation_energy_eV_per_atom": -0.278, "structure_is_from": "our own calculations"}], "energy_above_that_mixture_meV_per_atom": -19}, "structure": {"cell": {"a": 3.736, "c": 4.069}, "sites": [["V", "2e", 0, 0.5, 0.5], ["Zn", "1a", 0, 0, 0], ["Al", "1c", 0.5, 0.5, 0]], "relaxed_in": "r²SCAN", "before_relaxation": {"source": "a calculated one from the Alexandria database", "space_group": "P4/mmm", "cell": {"a": 3.663, "c": 4.139}, "sites": [["V", "2e", 0, 0.5, 0.5], ["Zn", "1a", 0, 0, 0], ["Al", "1c", 0.5, 0.5, 0]]}}, "notes_on_the_results": {"notes": ["The hull is built from a list of measured and predicted phases of these elements, in the same method. Most of those were relaxed by a learned potential and then loosely by DFT, which in a few left the potential's cell as it was. Where a further search of such a phase's structure and magnetic order ended lower and lowers the hull, that result counts.", "In a separate calculation of its elastic constants at 0 K, a strain lowered the structure's energy, so it came out mechanically unstable. These values are for it undistorted."]}, "run_times": {"relaxation_and_ground_state": ["The learned potential PET-OMat, first guess at the structure, which DFT may not use (4 atoms): 9 s on 4 vCPUs (AMD EPYC).", "r²SCAN single point, 18 runs: from 4 s (4 atoms, 150 k-points, spin-polarised) to 20 s (8 atoms, 768 k-points, spin-polarised) on 4 vCPUs (AMD EPYC), summing to 2.6 min.", "r²SCAN relaxation, 3 runs (4 atoms, 5 steps): from 8 s (640 k-points) to 14 s (686 k-points, spin-polarised) on 4 vCPUs (AMD EPYC), summing to 36 s.", "r²SCAN relaxation, 2 runs: 10 s (4 atoms, 3,718 k-points, 5 steps) and 11 s (8 atoms, 384 k-points, spin-polarised, 6 steps) on 16 vCPUs (AMD EPYC).", "r²SCAN single point with band energies (8 atoms, 768 k-points, bands at 198 k-points, spin-polarised): 10 s on 16 vCPUs (AMD EPYC).", "Together these used 22 vCPU-minutes."]}}